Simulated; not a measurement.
{"material": "amorphous SiO₂/largely crystalline HfO₂ with an oxide layer of 75% Sc and 25% Nb", "family": "dipole layers between amorphous silica and largely crystalline hafnia", "design": {"dopant": "Sc", "codopant": "Nb", "share": 25}, "added_cations_1e14_per_cm2": {"Nb": 1.81, "Sc": 5.44}, "method": "Learned potentials made this structure. NEP89 quenched the two films, and PET-MAD relaxed them, and then, with every mass set to 25 u, melted the middle of the stack at 5000 K, held it at 3200 K for 4.5 ps, cooled it to 1400 K in 9 ps and then to 100 K, and relaxed it. r²SCAN at 500 eV (PAW, Γ point, dipole correction) then relaxed it for up to 12 steps, towards 0.12 eV/Å. Atoms tagged 0 stayed where the potentials put them, and those tagged 2 moved as one body. The undoped stacks' and crystalline oxides' values were calculated beforehand in the DFT code, with the same PAW files. A threshold shift is the vacuum step of a blank, which is the same stack with a layer of HfO₂, less this stack's.", "check_against_measurements": "This method missed its check: for six elements, differences between mean shifts were 0.32 V off, where 0.25 was allowed and predicting no change gives 0.44. That supports a large change's direction, and not its size. The other quantities are unchecked. No measured shift was compared for Nb. Measured with Sc alone, in other stacks: −0.05 V for a whole film of its oxide, with fixed charge taken out (Adachi et al., ECS Transactions 11(4), 157, 2007).", "limits": "There is no silicon channel, gate metal or fixed charge, and the layer was put at the interface by hand. The potentials have no explicit long-range electrostatics. PET-MAD's energies favour large dipoles more than r²SCAN's do, so it probably exaggerates differences between layers. The slab's free faces can set its gap. The melt's height is fixed by an assumed volume for each oxide, which the added thickness mostly repeats.", "note": "This is one small glass. Its step scatters from glass to glass by 0.6 to 1.2 V, depending on the layer, so only the mean of many is a prediction. A state's shares are as the DFT code divides it among the atoms, and another division would give other shares.", "zero_of_the_shifts": "The blank only adds HfO₂ to HfO₂, which should shift nothing, yet its vacuum step lies 0.26 ± 0.05 V from that of the stack with no layer, for an unknown cause. So the zero of these shifts is unsure by about that much, and those from the blank were mostly more negative than the measured ones. This layer's mean shift is negative from the blank and positive from the stack with no layer, so the calculation doesn't show which way it moves a threshold.", "threshold_shift_of_all_cells_V": {"mean": -0.209, "standard_error": 0.058, "cells": 128, "mean_from_the_stack_with_no_layer": 0.055}, "r2SCAN": {"vacuum_step_hafnia_less_silica_eV": -1.175, "slab_gap_eV": 3.534, "highest_filled_state_shares": {"O": 0.95, "Si": 0.0, "Hf": 0.05, "Sc": 0.0, "Nb": 0.0}, "lowest_empty_state_shares": {"O": 0.33, "Si": 0.0, "Hf": 0.11, "Sc": 0.11, "Nb": 0.45}, "threshold_shift_V": -0.442, "largest_force_left_eV_per_angstrom": 0.081, "dopants": {"Nb": {"effective_coordination_number": 4.32, "oxygen_bond_angstrom": 1.89, "share_of_its_oxygens_on_Si": 0.0, "share_of_its_oxygens_on_Hf": 0.67}, "Sc": {"effective_coordination_number": 5.0, "oxygen_bond_angstrom": 2.064, "share_of_its_oxygens_on_Si": 0.17, "share_of_its_oxygens_on_Hf": 0.78}}, "Si_O_Si_bridges": 45, "oxygens_on_one_Si": 6, "O_O_bonds": 0}, "structure_from_the_learned_potentials": {"cell_angstrom": [10.5, 10.5, 29.0], "elements": "O O O O Si O Si O O O O O Si O O Si Si Si O Si Si O O O Si O Si O O Si O O O Si O O O O O Si Si O O Si O O O O O Si Si O O O O O O Si Si O Si O O O Si Si O O Si O O Si O O Hf Hf O O O O O O O O O Hf Hf O Hf O Hf Hf Hf Hf O O Hf O Hf O O O O O O O O Hf Hf O Hf Hf Hf O O O Hf O O O O O O Hf O Hf O O O O O O Hf Hf O O O Hf O O O O Hf Hf Sc Nb O O O Sc O O O Sc O Sc Sc O Nb O O O O O O Sc", "tags": "1011000011011110101110010000111011011111000100010111010000001110010100101121121211222112121112222122121112122222112222212112111112122121111222121111111111111111111111", "positions_angstrom": [[4.033, 8.796, 9.521], [8.443, 6.073, 7.822], [6.018, 4.658, 11.984], [4.968, 6.83, 13.212], [9.724, 2.888, 8.303], [2.887, 0.908, 8.008], [4.263, 3.494, 6.975], [10.034, 6.24, 5.812], [0.771, 9.262, 10.146], [10.36, 1.762, 11.8], [4.219, 4.968, 6.309], [10.09, 6.56, 10.168], [3.408, 1.876, 9.282], [4.781, 6.51, 10.597], [1.096, 4.798, 11.473], [7.697, 0.242, 5.833], [2.321, 3.697, 11.638], [8.454, 5.959, 6.189], [8.691, 10.427, 14.387], [0.988, 1.414, 12.887], [4.792, 5.715, 12.012], [3.634, 6.554, 8.17], [2.22, 6.694, 6.006], [8.233, 3.295, 11.789], [1.938, 1.7, 6.921], [7.77, 4.581, 5.598], [6.352, 8.117, 6.092], [4.83, 7.526, 5.948], [7.806, 5.295, 10.159], [8.317, 9.941, 12.833], [6.161, 5.659, 15.168], [3.028, 2.708, 6.219], [8.904, 8.838, 9.019], [9.088, 5.639, 9.249], [8.655, 2.882, 7.116], [9.085, 2.0, 9.572], [3.53, 4.68, 12.095], [6.176, 2.673, 15.52], [2.45, 2.639, 10.385], [8.883, 1.948, 11.199], [7.491, 9.409, 8.476], [9.236, 10.458, 5.389], [0.541, 7.594, 7.907], [0.616, 9.108, 11.771], [6.641, 9.567, 5.36], [3.904, 3.24, 8.568], [10.012, 4.357, 8.938], [6.522, 9.783, 9.744], [6.643, 8.289, 7.675], [3.7, 7.214, 9.624], [7.593, 4.778, 11.68], [1.406, 10.329, 12.553], [7.672, 0.173, 7.467], [0.987, 7.561, 12.179], [0.144, 10.117, 7.674], [0.609, 8.67, 5.506], [5.844, 3.1, 6.804], [0.024, 8.908, 8.755], [0.727, 7.261, 6.306], [7.322, 1.73, 5.281], [0.972, 6.367, 11.025], [2.083, 2.603, 12.825], [2.25, 6.794, 10.173], [1.306, 0.767, 5.749], [0.179, 10.134, 6.044], [4.978, 9.897, 10.303], [0.671, 2.4, 7.722], [8.185, 5.817, 12.745], [3.73, 6.478, 6.573], [7.495, 7.1, 5.547], [4.487, 0.926, 9.987], [7.357, 3.101, 6.187], [4.708, 1.921, 20.096], [4.317, 9.984, 17.347], [7.409, 7.085, 23.291], [3.874, 0.257, 19.222], [0.99, 3.046, 17.393], [8.557, 1.835, 23.719], [8.955, 1.706, 16.228], [8.883, 3.586, 21.906], [10.148, 1.677, 20.028], [6.152, 8.247, 15.4], [3.307, 5.331, 23.716], [0.909, 3.582, 21.713], [0.87, 8.834, 23.672], [2.569, 8.762, 16.751], [2.363, 4.452, 16.706], [8.558, 8.833, 23.719], [0.758, 3.327, 19.405], [6.158, 3.587, 21.706], [7.373, 7.029, 14.096], [8.562, 1.301, 18.331], [5.767, 7.138, 19.57], [7.409, 3.585, 23.292], [3.313, 8.838, 23.715], [6.117, 8.836, 23.66], [4.749, 8.837, 22.186], [4.998, 7.342, 17.692], [10.001, 8.835, 22.197], [3.312, 1.835, 23.715], [9.208, 3.291, 18.357], [3.628, 3.585, 21.898], [2.446, 6.621, 16.572], [8.953, 7.334, 15.056], [10.035, 6.73, 17.781], [3.633, 7.086, 21.906], [9.998, 8.801, 20.07], [4.748, 1.837, 22.186], [7.412, 0.084, 23.292], [0.868, 1.836, 23.674], [10.0, 1.836, 22.198], [2.162, 3.584, 23.296], [0.745, 10.387, 19.592], [2.526, 4.272, 18.836], [8.881, 7.088, 21.901], [6.112, 5.336, 23.663], [2.162, 7.085, 23.297], [6.159, 7.084, 21.704], [0.911, 7.088, 21.712], [7.402, 8.15, 18.718], [3.632, 0.088, 21.899], [4.808, 5.382, 20.038], [4.174, 1.954, 17.708], [2.167, 0.085, 23.298], [2.253, 9.366, 18.768], [9.086, 7.097, 19.372], [2.156, 0.329, 16.105], [9.925, 5.018, 20.056], [7.52, 1.932, 19.826], [0.864, 5.339, 23.664], [4.449, 4.728, 16.95], [8.555, 5.338, 23.716], [4.746, 5.335, 22.188], [7.939, 3.879, 19.882], [6.116, 1.838, 23.659], [7.113, 0.288, 17.262], [2.138, 1.397, 19.499], [10.436, 0.177, 15.748], [7.456, 5.844, 19.715], [8.885, 0.085, 21.906], [0.911, 0.084, 21.717], [6.16, 0.084, 21.706], [4.467, 3.643, 19.062], [9.996, 5.338, 22.192], [6.175, 8.973, 17.238], [3.789, 1.307, 15.984], [0.701, 8.805, 15.909], [9.568, 9.208, 12.176], [8.209, 4.59, 16.267], [9.872, 3.538, 16.301], [7.115, 8.874, 13.054], [4.831, 8.96, 19.996], [10.187, 0.11, 17.84], [4.556, 6.748, 15.791], [0.454, 1.514, 14.406], [0.097, 6.82, 15.94], [7.138, 0.938, 15.384], [6.428, 3.81, 18.342], [6.413, 4.24, 16.412], [4.759, 9.671, 11.873], [3.115, 2.937, 15.474], [7.978, 0.739, 11.886], [5.114, 0.423, 14.842], [0.688, 4.881, 15.589], [3.595, 8.455, 15.085], [4.981, 9.039, 13.667]]}, "structure_after_r2SCAN": {"cell_angstrom": [10.5, 10.5, 29.0], "elements": "O O O O Si O Si O O O O O Si O O Si Si Si O Si Si O O O Si O Si O O Si O O O Si O O O O O Si Si O O Si O O O O O Si Si O O O O O O Si Si O Si O O O Si Si O O Si O O Si O O Hf Hf O O O O O O O O O Hf Hf O Hf O Hf Hf Hf Hf O O Hf O Hf O O O O O O O O Hf Hf O Hf Hf Hf O O O Hf O O O O O O Hf O Hf O O O O O O Hf Hf O O O Hf O O O O Hf Hf Sc Nb O O O Sc O O O Sc O Sc Sc O Nb O O O O O O Sc", "tags": "1011000011011110101110010000111011011111000100010111010000001110010100101121121211222112121112222122121112122222112222212112111112122121111222121111111111111111111111", "positions_angstrom": [[3.993, 8.761, 9.531], [8.443, 6.073, 7.822], [5.972, 4.489, 11.853], [4.962, 6.6, 13.183], [9.724, 2.888, 8.303], [2.887, 0.908, 8.008], [4.263, 3.494, 6.975], [10.034, 6.24, 5.812], [0.828, 9.218, 10.127], [10.316, 1.621, 11.769], [4.219, 4.968, 6.309], [10.049, 6.527, 10.188], [3.408, 1.862, 9.268], [4.748, 6.446, 10.585], [1.041, 4.72, 11.465], [7.697, 0.242, 5.833], [2.252, 3.604, 11.604], [8.454, 5.959, 6.189], [8.74, 10.146, 14.192], [0.916, 1.318, 12.891], [4.765, 5.555, 11.94], [3.634, 6.554, 8.17], [2.22, 6.694, 6.006], [8.161, 3.105, 11.706], [1.938, 1.7, 6.921], [7.77, 4.581, 5.598], [6.352, 8.117, 6.092], [4.83, 7.526, 5.948], [7.774, 5.175, 10.095], [8.304, 9.714, 12.652], [6.288, 5.43, 15.039], [3.028, 2.708, 6.219], [8.906, 8.85, 9.033], [9.063, 5.613, 9.246], [8.655, 2.882, 7.116], [9.112, 1.929, 9.516], [3.483, 4.558, 12.042], [6.37, 2.406, 15.24], [2.394, 2.583, 10.334], [8.856, 1.788, 11.121], [7.491, 9.409, 8.476], [9.236, 10.458, 5.389], [0.541, 7.594, 7.907], [0.62, 8.995, 11.738], [6.641, 9.567, 5.36], [3.904, 3.24, 8.568], [10.012, 4.357, 8.938], [6.496, 9.768, 9.721], [6.643, 8.289, 7.675], [3.67, 7.177, 9.629], [7.554, 4.591, 11.588], [1.314, 10.206, 12.628], [7.672, 0.173, 7.467], [1.037, 7.47, 12.172], [0.144, 10.117, 7.674], [0.609, 8.67, 5.506], [5.844, 3.1, 6.804], [0.024, 8.908, 8.755], [0.727, 7.261, 6.306], [7.322, 1.73, 5.281], [0.948, 6.286, 11.009], [2.01, 2.497, 12.771], [2.22, 6.698, 10.141], [1.306, 0.767, 5.749], [0.179, 10.134, 6.044], [4.956, 9.87, 10.281], [0.671, 2.4, 7.722], [8.196, 5.573, 12.669], [3.73, 6.478, 6.573], [7.495, 7.1, 5.547], [4.479, 0.91, 9.983], [7.357, 3.101, 6.187], [4.756, 1.542, 19.866], [4.315, 9.617, 17.138], [7.486, 6.687, 23.054], [3.93, -0.127, 19.018], [1.022, 2.689, 17.147], [8.634, 1.437, 23.482], [8.951, 1.304, 16.091], [8.96, 3.189, 21.669], [10.208, 1.28, 19.797], [6.183, 8.037, 15.233], [3.384, 4.934, 23.48], [0.986, 3.184, 21.476], [0.947, 8.437, 23.435], [2.558, 8.38, 16.575], [2.41, 4.098, 16.482], [8.636, 8.435, 23.482], [0.803, 2.946, 19.157], [6.235, 3.189, 21.47], [7.417, 6.84, 13.982], [8.61, 0.915, 18.149], [5.849, 6.726, 19.341], [7.487, 3.187, 23.056], [3.39, 8.441, 23.479], [6.194, 8.439, 23.424], [4.826, 8.439, 21.949], [5.088, 6.935, 17.47], [10.078, 8.438, 21.96], [3.389, 1.438, 23.478], [9.264, 2.895, 18.144], [3.706, 3.187, 21.661], [2.504, 6.266, 16.366], [8.978, 7.123, 14.954], [10.161, 6.379, 17.593], [3.71, 6.688, 21.669], [10.058, 8.418, 19.846], [4.826, 1.439, 21.949], [7.489, -0.314, 23.056], [0.945, 1.439, 23.437], [10.077, 1.438, 21.961], [2.239, 3.186, 23.059], [0.801, 9.996, 19.367], [2.584, 3.873, 18.596], [8.959, 6.69, 21.664], [6.189, 4.938, 23.426], [2.239, 6.687, 23.06], [6.236, 6.686, 21.468], [0.988, 6.69, 21.475], [7.487, 7.75, 18.5], [3.709, -0.31, 21.662], [4.87, 4.986, 19.808], [4.257, 1.582, 17.487], [2.244, -0.313, 23.061], [2.308, 8.965, 18.589], [9.162, 6.709, 19.16], [2.118, -0.027, 15.915], [10.002, 4.635, 19.826], [7.57, 1.565, 19.63], [0.942, 4.942, 23.428], [4.504, 4.345, 16.681], [8.632, 4.94, 23.479], [4.823, 4.937, 21.951], [8.004, 3.493, 19.655], [6.193, 1.44, 23.423], [7.106, -0.062, 17.116], [2.19, 1.007, 19.243], [10.483, -0.18, 15.577], [7.527, 5.452, 19.487], [8.962, -0.313, 21.67], [0.988, -0.314, 21.48], [6.237, -0.313, 21.469], [4.532, 3.262, 18.819], [10.073, 4.941, 21.955], [6.2, 8.629, 17.108], [3.779, 0.924, 15.806], [0.73, 8.431, 15.686], [9.542, 8.978, 11.984], [8.334, 4.273, 16.1], [9.948, 3.111, 15.981], [7.106, 8.647, 12.867], [4.918, 8.572, 19.742], [10.227, -0.302, 17.621], [4.579, 6.413, 15.564], [0.376, 1.441, 14.412], [0.125, 6.451, 15.728], [7.172, 0.594, 15.244], [6.485, 3.444, 18.111], [6.531, 3.935, 16.197], [4.744, 9.614, 11.841], [3.146, 2.552, 15.272], [7.977, 0.539, 11.744], [5.14, 0.152, 14.683], [0.752, 4.533, 15.352], [3.613, 8.154, 14.931], [4.991, 8.805, 13.567]]}, "run_times": ["melt and quench of 2 cells with the learned potential PET-MAD, 64 runs (166 atoms): 2,977 to 4,756 s each on 4 vCPUs (AMD EPYC, Intel Xeon).", "r²SCAN relaxation, 128 runs (166 atoms): 106 to 1,069 s each on 16 vCPUs (AMD EPYC, Intel Xeon).", "HSE06 single point, 4 runs (166 atoms): 467 to 502 s each on 16 vCPUs (AMD EPYC)."]}